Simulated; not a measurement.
{"formula": "C6H6B2O4F2", "space_group": "P-1", "property": "band gap", "method": {"name": "HSE06, without phonons or spin–orbit coupling, but for the values that name the coupling", "program": "dft", "known_error": ""}, "notes": ["Coordinates of k are in the reciprocal axes of the conventional cell."], "structure": {"cell": {"a": 4.922, "b": 5.106, "c": 7.377, "alpha": 72.89, "beta": 85.21, "gamma": 87.7}, "sites": [["C", "2i", 0.0114, 0.1354, 0.1437], ["C", "2i", 0.1925, 0.0468, 0.8539], ["C", "2i", 0.2086, 0.1804, 0.9902], ["H", "2i", 0.2451, 0.5095, 0.4034], ["H", "2i", 0.3678, 0.7355, 0.6122], ["H", "2i", 0.3752, 0.3191, 0.9764], ["B", "2i", 0.0265, 0.2867, 0.2992], ["O", "2i", 0.1928, 0.6878, 0.5794], ["O", "2i", 0.2664, 0.4005, 0.3131], ["F", "2i", 0.3893, 0.0988, 0.7084]], "relaxed_in": "r²SCAN+rVV10", "starting_structure": "a measured one from the Crystallography Open Database"}, "values": {"band_gap_eV": 3.84, "gap_type": "direct", "valence_top_at": "zone-boundary point k = (0.5, 0, 0)", "conduction_bottom_at": "zone-boundary point k = (0.5, 0, 0)", "least_direct_gap_eV": 3.84, "band_gap_with_spin_orbit_eV": 3.84}, "ground_state": {"method": "r²SCAN+rVV10", "program": "dft", "energy_above_hull_meV_per_atom": 270, "band_gap_eV": 3.05, "magnetic_order": "none"}, "notes_on_the_results": {"notes": ["Spin–orbit coupling doesn't change the gap in r²SCAN on this structure, and so is taken not to change HSE06's.", "The remaining notes are on the crystal's structure and ground state.", "Its volume ends 5% smaller than in the measured structure from which it began. The calculation leaves out thermal and zero-point expansion."]}, "run_times": {"this_property": ["HSE06 single point with band energies (20 atoms, 32 k-points, bands at 5 k-points): 12 s on 16 vCPUs (AMD EPYC).", "r²SCAN single point (20 atoms, 60 k-points): 10 s on 4 vCPUs (AMD EPYC).", "r²SCAN single point (20 atoms, 240 k-points): 9 s on 16 vCPUs (AMD EPYC).", "r²SCAN single point with band energies, 2 runs (20 atoms, 60 k-points): 5 s (bands at 30 k-points) and 7 s (bands at 180 k-points) on 16 vCPUs (AMD EPYC).", "r²SCAN+SOC single point with band energies (20 atoms, 60 k-points, with a search for the band edges over many further k-points): 12 s on 16 vCPUs (AMD EPYC).", "Together these used 13 vCPU-minutes.", "Of these, the runs added for a study of the band edges with spin–orbit coupling (methods run: r²SCAN, r²SCAN+SOC) used 9.5 vCPU-minutes.", "A calculation may also rest on runs that weren't added for it."]}}